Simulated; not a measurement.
{"formula": "GaAlBi", "space_group": "P2_1/m", "property": "Bader charges", "method": {"name": "r²SCAN, with Bader's analysis of the density", "program": "our DFT code", "known_error": "In our tests on over 100 crystals, our DFT code's and VASP's mean charges of an element differed by 0.01 e in the median, and by about 0.3 e at most, in perchlorates, where our DFT code's match a calculation with all the electrons."}, "notes": ["A Bader charge is not an oxidation state: in a salt it's usually smaller, and in an alloy it also counts how the atoms share the space.", "Our own script averages the atoms' charges, and gives any maximum of the density on a bond between two like atoms of a non-metal or metalloid to those atoms.", "Electrons between the atoms, as in an electride, count as an atom's unless the density has a maximum there.", "The values leave out spin–orbit coupling."], "values": {"mean_charges_e": {"Ga": -0.57, "Al": 0.85, "Bi": -0.28}, "mean_basin_volumes_Å3": {"Ga": 22.5, "Al": 14.7, "Bi": 32.9}}, "structure": {"cell": {"a": 5.375, "b": 4.158, "c": 6.493, "beta": 104.78}, "sites": [["Ga", "2e", 0.1522, 0.25, 0.0588], ["Al", "2e", 0.6643, 0.25, 0.1322], ["Bi", "2e", 0.2648, 0.25, 0.5187]], "relaxed_in": "r²SCAN", "starting_structure": "a calculated one from the Alexandria database"}, "ground_state": {"method": "r²SCAN", "program": "our DFT code", "energy_above_hull_meV_per_atom": 155, "magnetic_order": "none"}, "run_times": {"this_property": ["Our DFT code, r²SCAN single point with Bader charges (6 atoms, 648 k-points): 25 s on 4 vCPUs (AMD EPYC)."]}}